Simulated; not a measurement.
{"formula": "Rb3Ti2Br9", "space_group": "Cmc2_1", "property": "band gap", "method": {"name": "HSE06, without phonons or spin–orbit coupling", "program": "dft", "known_error": "In our tests on 44 magnetic insulators of 3d metals, HSE06 missed the measured gap, mostly an edge of absorption, by 0.7 eV on average, and was usually too wide."}, "notes": ["HSE06 can hold up moments and open a false gap in a compound that is really a metal, as many with one d electron or a mixed valence are.", "Coordinates of k are in the reciprocal axes of the conventional cell.", "The remaining notes are on the crystal's structure and ground state.", "r²SCAN+U+rVV10 can choose the wrong magnetic order, or give one to a crystal that really has none.", "A U can give moments to a compound with one d electron that really has none, as it does the metal SrVO₃, and VO₂, whose ions really pair.", "With a U, an order of the d orbitals can distort a crystal far more than it really does."], "caution": "The crystal's structure or ground state is in some doubt; see the notes after the results.", "structure": {"cell": {"a": 7.363, "b": 12.902, "c": 18.626}, "sites": [["Rb", "4a", 0, 0.0068, 0], ["Rb", "4a", 0, 0.3241, 0.3219], ["Rb", "4a", 0, 0.338, 0.6792], ["Ti", "4a", 0, 0.3366, 0.094], ["Ti", "4a", 0, 0.3431, 0.9086], ["Br", "4a", 0, 0.1679, 0.1633], ["Br", "4a", 0, 0.1779, 0.836], ["Br", "4a", 0, 0.4992, 0.5047], ["Br", "8b", 0.2412, 0.2579, 0.9995], ["Br", "8b", 0.2465, 0.0869, 0.6641], ["Br", "8b", 0.2477, 0.4268, 0.8377]], "relaxed_in": "r²SCAN+U+rVV10 (U = 1.4 eV on Ti)", "starting_structure": "a calculated one from the Materials Cloud three-dimensional crystals database, as copied in the data set Massive Atomic Diversity"}, "values": {"band_gap_eV": 2.24, "gap_type": "direct", "valence_top_at": "zone-boundary point k = (0, 1, 0)", "conduction_bottom_at": "zone-boundary point k = (0, 1, 0)", "least_direct_gap_eV": 2.24, "sizes_of_the_largest_moments_within_atomic_spheres_μB": {"Ti": 0.84}}, "ground_state": {"method": "r²SCAN+U+rVV10", "program": "dft", "energy_above_hull_meV_per_atom": 0, "band_gap_eV": 1.47, "magnetic_order": "ferromagnetic", "kind_of_order_is_decided_in_this_method": false}, "notes_on_the_results": {"notes": ["Both edges belong to the majority spin.", "The remaining notes are on the crystal's structure and ground state.", "The crystal's relaxation began in space group P6_3/mmc with 28 atoms in the primitive cell, and didn't keep that symmetry.", "The magnetic order is undecided, since the lowest states are too close to rank with confidence.", "The gap depends on the order: in r²SCAN+U+rVV10 and on the same k-points, another state, with opposed spins and no net moment, has a gap that is 0.07 eV wider."]}, "run_times": {"this_property": ["HSE06 single point with band energies (28 atoms, 12 k-points, bands at 5 k-points, spin-polarised): 2.9 min on 32 vCPUs (AMD EPYC)."]}}